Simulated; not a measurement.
{"formula": "Bi5Os2O12", "space_group": "C2/m", "property": "Mössbauer parameters", "of": {"nucleus": "189Os"}, "method": {"name": "r²SCAN", "program": "dft", "known_error": "These runs use the DFT code's usual PAW data, as the ground state did."}, "notes": ["The parameters are for atoms at rest. Velocities are for the γ ray of 36.2 keV. The coupling is eQVzz, for the ground level's tabulated quadrupole moment Q of +860 mb (Stone, IAEA, INDC(NDS)-0833, 2021).", "The hyperfine field rests on the calculated magnetic order, leaves out its orbital and dipolar parts, which can be as large, and isn't given as a value. It has hardly been tested at this nucleus, and may be several times off.", "The isomer shift is against a source of ¹⁸⁹Ir, from the density at the nucleus by a straight line that is fitted to the measured shifts of 5 sites. So few sites, none of them in an alloy, make the known error itself unsure, and three of them are complex ions, which we calculated in salts of our own choice. We haven't compared this nucleus's calculated couplings with measured ones.", "Spin–orbit coupling is left out, which can move the gradients at and beside Bi and Os. In our tests it moved some heavy elements' by next to nothing, and Bi's in Bi₂Se₃ by over half.", "The gradients are those of the magnetic state, whose order, uneven filling of the orbitals or slight distortion can give a site a gradient or an asymmetry that the structure's symmetry forbids.", "The gradient at Os depends on how its open d shell is filled, which spin–orbit coupling, left out here, can change. In our tests on four salts of Fe with nearly degenerate d orbitals, the splittings were mostly 1.6 to 3 times too large.", "Where the asymmetry is near 1, the signs and Vzz's axis say little.", "The remaining notes are on the crystal's structure and ground state.", "The ground state's band edges weren't searched for again with spin–orbit coupling, so its gap with that may be too wide. The ground state's two gaps alone don't show whether spin–orbit coupling has inverted the bands.", "The magnetic orders were compared without spin–orbit coupling, which is strong on Os, and can change which is lowest.", "r²SCAN can choose the wrong magnetic order, or give one to a crystal that really has none."], "caution": "The crystal's structure or ground state is in some doubt; see the notes after the results.", "values": {"sites": {"Os": {"isomer_shift_mm_per_s": 0.47, "quadrupole_coupling_mm_per_s": 21.27, "Vzz_1e21_V_per_m2": 29.9, "asymmetry": 0.92, "Vzz_axis": "at 90° to its shortest bond (to O)", "contact_hyperfine_field_T": null}}}, "structure": {"cell": {"a": 13.167, "b": 5.716, "c": 7.9, "beta": 110.24}, "sites": [["Bi", "2a", 0, 0, 0], ["Bi", "4i", 0.3017, 0, 0.1543], ["Bi", "4i", 0.3063, 0, 0.6803], ["Os", "4h", 0, 0.2202, 0.5], ["O", "4i", 0.0097, 0, 0.3106], ["O", "4i", 0.4981, 0, 0.657], ["O", "8j", 0.1532, 0.2484, 0.0921], ["O", "8j", 0.1595, 0.2427, 0.6117]], "relaxed_in": "r²SCAN", "starting_structure": "a calculated one from the Alexandria database"}, "ground_state": {"method": "r²SCAN", "program": "dft", "energy_above_hull_meV_per_atom": 50, "magnetic_order": "antiferromagnetic"}, "notes_on_the_results": {"notes": ["At Os the calculation gives a contact hyperfine field of size 44.4 T.", "By Löwdin's projections in the DFT code, Os's d orbitals hold 5.94 electrons, and dxy + dx²−y² − (dxz + dyz)/2 − dz² is +0.27, with z along the axis of Vzz. These counts move charge from anions to cations, so they compare only between sites with like neighbours, and to about 0.03 electron. A positive imbalance makes Vzz more positive, but uneven p orbitals, which aren't counted, often outweigh it.", "The remaining notes are on the crystal's structure and ground state.", "Without a U, the gap in r²SCAN of a compound with moments on an open d shell can be several times too narrow."]}, "run_times": {"this_property": ["r²SCAN single point with electric field gradients (38 atoms, 90 k-points, spin-polarised): 2.9 min on 16 vCPUs (Intel Xeon).", "r²SCAN single point (38 atoms, 90 k-points, spin-polarised): 2.1 min on 16 vCPUs (Intel Xeon).", "Together these used 81 vCPU-minutes."]}}